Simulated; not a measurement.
{"formula": "Sr3Se2I2", "space_group": "C2/m", "property": "relaxed structure and formation energy", "method": {"name": "r²SCAN+rVV10", "program": "dft"}, "notes": ["A learned potential took the relaxation's first steps, and DFT finished it. No distortion of lower symmetry was looked for, except any that an order of spins or orbitals brings, so the crystal may be unstable against one.", "The values with spin–orbit coupling rest on a further run, with no atom moved. All the others leave it out.", "The hull is built from a list of measured and predicted phases of these elements, in the same method. Most of those were relaxed by a learned potential and then loosely by DFT, which in a few left the potential's cell as it was.", "A label such as Sr1 counts that element's sites, in the structure's order.", "The formation energy is relative to fcc Sr (ferromagnetic in r²SCAN+rVV10, unlike the real metal; the moments lower that metal by about 8 meV per Sr atom), trigonal Se and solid I₂.", "Our list of phases has no other structure of this formula, so none was compared.", "The gap in r²SCAN+rVV10 is typically 20 to 30% too narrow, by our tests.", "With spin–orbit coupling a gap in r²SCAN+rVV10 is usually too narrow, so it needn't be nearer the real one than the gap without."], "structure": {"cell": {"a": 14.841, "b": 4.422, "c": 8.124, "beta": 98.16}, "sites": [["Sr", "2a", 0, 0, 0], ["Sr", "4i", 0.2373, 0, 0.7697], ["Se", "4i", 0.3713, 0, 0.0935], ["I", "4i", 0.1249, 0, 0.3813]], "relaxed_in": "r²SCAN+rVV10", "before_relaxation": {"source": "a calculated one from the Alexandria database", "space_group": "C2/m", "cell": {"a": 15.057, "b": 4.468, "c": 8.297, "beta": 98.63}, "sites": [["Sr", "2a", 0, 0, 0], ["Sr", "4i", 0.235, 0, 0.7719], ["Se", "4i", 0.3711, 0, 0.0892], ["I", "4i", 0.1293, 0, 0.377]]}}, "values": {"formation_energy_eV_per_atom": -2.136, "energy_above_hull_meV_per_atom": 61, "cohesive_energy_eV_per_atom": 4.16, "band_gap_eV": 3.11, "gap_is_direct": false, "least_direct_gap_eV": 3.35, "density_g_per_cm3": 4.25, "volume_Å3_per_atom": 37.7, "magnetic_order": "none", "formation_energy_with_spin_orbit_eV_per_atom": -2.128, "band_gap_with_spin_orbit_eV": 2.99, "least_direct_gap_with_spin_orbit_eV": 3.28, "dimensions_of_bonding": 3, "is_polar": false, "nearest_neighbours_Å": {"Sr–Se": 3.04, "Sr–I": 3.35}, "neighbours": {"Sr1": "4 Se at 3.09 Å and 2 I at 3.38 Å [SrSe₄I₂ octahedron, angles 87 to 93°]", "Sr2": "3 Se (2 at 3.04 and 1 at 3.06 Å) and 3 I (1 at 3.35 and 2 at 3.36 Å) [SrSe₃I₃ octahedron, angles 82 to 97°]", "Se": "5 Sr (2 at 3.04, 1 at 3.06 and 2 at 3.09 Å)", "I": "4 Sr (1 at 3.35, 2 at 3.36 and 1 at 3.38 Å)"}, "lowest_mixture_of_other_formulas": [{"formula": "SrSe", "space_group": "Fm-3m", "share_of_atoms": 0.571, "formation_energy_eV_per_atom": -2.388, "structure_is_from": "the Materials Project"}, {"formula": "SrI2", "space_group": "Pnma", "share_of_atoms": 0.429, "formation_energy_eV_per_atom": -1.944, "structure_is_from": "the Materials Project"}], "energy_above_that_mixture_meV_per_atom": 61}, "notes_on_the_results": {"notes": ["Through its 4 Se and 2 I, Sr1 shares edges with 8 Sr, and corners with 6 Sr (Sr–Se/I–Sr 172 to 177°). Through its 3 Se and 3 I, Sr2 shares edges with 9 Sr, and corners with 3 Sr (Sr–Se/I–Sr 172 to 177°).", "No moments survive from a start with parallel spins.", "The band gap is indirect, from Γ to the zone-boundary point k = (1, 0, 0). The least direct gap lies at the zone-boundary point k = (1, 0, 0). Here k is in the reciprocal axes of the conventional cell."], "on_the_method": {"known_error": "On compounds with a large volume per atom in our tests, it missed measured formation enthalpies by 0.06 eV per atom and volumes by 1.7% on average. Its competing phases and elements may have used any of our builds. Put on one zero, their energies agreed within 0.13 meV per atom in nine of ten, but about one magnetic run in fifty ended in another state."}}, "run_times": {"relaxation_and_ground_state": ["The learned potential PET-MAD, first guess at the structure, which DFT may not use (7 atoms): 10 s on 4 vCPUs (AMD EPYC).", "r²SCAN+rVV10 single point, 2 runs (7 atoms): 12 s (24 k-points) and 21 s (36 k-points, spin-polarised) on 4 vCPUs (Intel Xeon).", "r²SCAN+rVV10 relaxation (7 atoms, 36 k-points, 6 steps): 16 s on 4 vCPUs (Intel Xeon).", "r²SCAN+rVV10 relaxation (7 atoms, 162 k-points, 3 steps): 12 s on 16 vCPUs (Intel Xeon).", "r²SCAN+rVV10 single point with band energies (7 atoms, 36 k-points, bands at 86 k-points): 9 s on 16 vCPUs (Intel Xeon).", "r²SCAN+rVV10 single point with band energies (7 atoms, 36 k-points, bands at 21 k-points): 16 s on 4 vCPUs (Intel Xeon).", "r²SCAN+rVV10+SOC single point with band energies, 2 runs (7 atoms, 24 k-points): 5 s (bands at 11 k-points) and 11 s (with a search for the band edges over many further k-points) on 16 vCPUs.", "Together these used 15 vCPU-minutes."]}}